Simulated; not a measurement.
{"formula": "Sr2FeMoO6", "space_group": "C2/m", "property": "relaxed structure and formation energy", "method": {"name": "r²SCAN+U (U = 2.5 eV on Fe and 2.7 eV on Mo)", "program": "dft", "known_error": "On oxides and halides with a U in our tests, it missed measured formation enthalpies by 0.03 eV per atom and volumes by 1% on average. Its competing phases and elements may have used any of our builds. Put on one zero, their energies agreed within 0.13 meV per atom in nine of ten, but about one magnetic run in fifty ended in another state."}, "notes": ["DFT took every step of the relaxation. No distortion of lower symmetry was looked for, except any that an order of spins or orbitals brings, so the crystal may be unstable against one.", "The hull is built from a list of measured and predicted phases of these elements, in the same method. Most of those were relaxed by a learned potential and then loosely by DFT, which in a few left the potential's cell as it was.", "The energies of the metals with a U, and of O₂, F₂ and Cl₂, each have a shift that is fitted to measured formation enthalpies.", "The states at the Fermi level are averaged over about 0.1 eV.", "A label such as O1 counts that element's sites, in the structure's order.", "The crystal's structure is within 0.1 Å of space group I4/m.", "The formation energy is relative to fcc Sr (ferromagnetic in r²SCAN, unlike the real metal; the moments lower that metal by about 8 meV per Sr atom), Fe's fitted energy, Mo's fitted energy and O₂'s fitted energy.", "A real form can lie above another if it is made at high pressure or temperature. DFT can also misrank two forms, as r²SCAN puts rutile above anatase, and hcp Co above bcc.", "r²SCAN+U can choose the wrong magnetic order, or give one to a crystal that really has none.", "With a U, an order of the d orbitals can distort a crystal far more than it really does."], "caution": "Some of these results are doubtful; see the notes after them.", "values": {"formation_energy_eV_per_atom": -2.552, "energy_above_hull_meV_per_atom": 6, "band_gap_eV": 0.0, "states_at_fermi_level_per_eV_per_atom": 0.1, "unenhanced_sommerfeld_coefficient_mJ_per_K2_per_mol_of_atoms": 0.25, "density_g_per_cm3": 5.71, "volume_Å3_per_atom": 12.31, "magnetic_order": "ferrimagnetic", "kind_of_order_is_decided_in_this_method": true, "net_moment_μB_per_formula_unit": 4.0, "dimensions_of_bonding": 3, "is_polar": false, "nearest_neighbours_Å": {"Mo–O": 1.92, "Fe–O": 2.01, "Sr–O": 2.61}, "neighbours": {"Sr": "12 O at 2.61 to 3.01 Å [SrO₁₂ cuboctahedron]", "Fe": "6 O (2 at 2.01, 2 at 2.02 and 2 at 2.03 Å) [FeO₆ octahedron]", "Mo": "6 O (2 at 1.92, 2 at 1.97 and 2 at 1.99 Å) [MoO₆ octahedron]", "O1": "1 Mo at 1.99 Å, 1 Fe at 2.02 Å (Mo–O–Fe 180°) and 4 Sr (2 at 2.76 and 2 at 2.78 Å)", "O2": "1 Mo at 1.92 Å, 1 Fe at 2.03 Å (Mo–O–Fe 163°) and 4 Sr (2 at 2.62 and 2 at 3.01 Å)", "O3": "1 Mo at 1.97 Å, 1 Fe at 2.01 Å (Mo–O–Fe 164°) and 4 Sr (2 at 2.61 and 2 at 3.00 Å)"}, "shortest_distances_of_other_pairs_Å": {"Sr–Mo": 3.41, "Sr–Fe": 3.41, "Sr–Sr": 3.91, "Fe–Mo": 3.91}, "lowest_mixture_of_other_formulas": [{"formula": "Sr2Fe2O5", "space_group": "Pbcm", "share_of_atoms": 0.45, "formation_energy_eV_per_atom": -2.415, "structure_is_from": "the Materials Project"}, {"formula": "SrMoO4", "space_group": "I4_1/a", "share_of_atoms": 0.3, "formation_energy_eV_per_atom": -2.678, "structure_is_from": "the Materials Project"}, {"formula": "SrMoO3", "space_group": "P-1", "share_of_atoms": 0.25, "formation_energy_eV_per_atom": -2.637, "structure_is_from": "the Materials Project"}], "energy_above_that_mixture_meV_per_atom": -3}, "measured": ["The calculation began from the structure of COD 1526639 (Sae Mulli 43, 341, 2001).", "The measured magnetic order is ferrimagnetic, with small Mo moments opposite to those of Fe, by neutron diffraction, on a powder, for the crystal whose published structure has space group I4/mmm (quoted by Ziese, arXiv:cond-mat/0111263, 2001).", "The measured net moment is 3.8 ± 0.1 μB per formula unit, with Fe on 4.7% of the Mo sites, at 5 K, by SQUID magnetometry, on a polycrystal, for the crystal whose published structure has space group I4/mmm (Yasukawa et al., arXiv:cond-mat/0305679, 2003).", "Another published value of the net moment is about 4 μB per formula unit, at 10 K, by SQUID magnetometry, on a film, for the crystal whose published structure has space group I4/mmm (Westerburg et al., arXiv:cond-mat/0001398, 2000).", "The measured Curie temperature is about 420 K, for the crystal whose published structure has space group I4/mmm (quoted by Ziese, arXiv:cond-mat/0111263, 2001).", "The measured Sommerfeld coefficient is about 11.5 mJ/K² per mole of formula units, from 0.45 to 3 K, from the heat capacity, on a polycrystal, for the crystal whose published structure has space group I4/mmm (Tovar et al., Journal of Magnetism and Magnetic Materials, 2004).", "A real order can be non-collinear, or repeat over a longer distance than any of the few arrangements that are calculated.", "A measured moment includes the orbital part, which a calculation without spin–orbit coupling leaves out.", "Measured on Sr2FeMoO6 (I4/mmm): Sommerfeld coefficient 1.15 mJ/(K² mol of atoms) (roughly, from 0.45 to 3 K, from the heat capacity, on a polycrystal).", "Measured on Sr2FeMoO6 (double perovskite, P4/mmm): band gap 0 eV (metallic, no gap).", "Measured on Sr2FeMoO6 (double perovskite, P4/mmm): density 5714 kg/m³.", "Measured on Sr2FeMoO6 (double perovskite, P4/mmm): density 5714 kg/m³, or 5.714 g/cm³.", "Measured on Sr2FeMoO6 (tetragonal double perovskite, I4/m): saturation moment per atom 0.34 μB (ceramic, SQUID magnetometry).", "Measured on Sr2FeMoO6 (phase not stated): saturation moment per atom 0.347 μB (polycrystal, 5 K, extrapolated to 1/H = 0; partial B-site antisite disorder, SQUID magnetometry).", "Measured on Sr2FeMoO6 (tetragonal double perovskite, I4/m): saturation moment per atom 0.36 μB (reduced by Fe/Mo antisite defects).", "Measured on Sr2FeMoO6 (I4/mmm): volume 12.28 Å³/atom (diffraction)."], "structure": {"cell": {"a": 7.814, "b": 8.009, "c": 5.522, "beta": 134.58}, "sites": [["Sr", "4g", 0, 0.2508, 0], ["Fe", "2c", 0, 0, 0.5], ["Mo", "2d", 0, 0.5, 0.5], ["O", "4h", 0, 0.2521, 0.5], ["O", "4i", 0.2201, 0, 0.4266], ["O", "4i", 0.2874, 0, 0.0046]], "relaxed_in": "r²SCAN+U (U = 2.5 eV on Fe and 2.7 eV on Mo)", "before_relaxation": {"source": "a measured one from the Crystallography Open Database", "space_group": "I4/mmm", "cell": {"a": 5.573, "c": 7.908}, "sites": [["Sr", "4d", 0, 0.5, 0.25], ["Fe", "2a", 0, 0, 0], ["Mo", "2b", 0, 0, 0.5], ["O", "4e", 0, 0, 0.235], ["O", "8h", 0.248, 0.248, 0]]}}, "notes_on_the_results": {"notes": ["An atom of Fe has a shortest bond of 2.01 Å, against 1.86 in the starting structure. So it may have ended in a higher spin state than the real crystal's, and then the structure, moments and gap aren't the real one's.", "The crystal's relaxation began in space group I4/mmm with 10 atoms in the primitive cell, and didn't keep that symmetry.", "Through its 12 O, Sr shares faces with 6 Sr, 4 Fe and 4 Mo, and corners with 12 Sr. Through its 6 O, Fe shares faces with 8 Sr, and corners with 6 Mo. Through its 6 O, Mo shares faces with 8 Sr, and corners with 6 Fe.", "The crystal lies 6 meV per atom above another structure of this formula, one from our own calculations in space group P2_1/c. That structure has a formation energy of −2.558 eV per atom and 12.3 Å³ per atom, and is listed with 20 atoms in its primitive cell. On its own mesh of k-points, that structure's gap is 0.2 eV in r²SCAN+U (a full calculation may find another magnetic order, and a gap that differs by about 1 eV).", "Another structure of this formula, one from the Materials Project in space group Fm-3m, lies 6 meV per atom above the crystal.", "The gap depends on the magnetic order: on the k-points of the final runs in r²SCAN+U, an order with opposed spins at +10.2 meV per Fe has a gap of about 0.5 eV, where the given order has none.", "Occupations of the d shells' natural orbitals, out of 1 for each spin, with U = 2.5 eV on Fe and 2.7 eV on Mo: Fe, majority 1.00 × 3, 0.99 × 2 and minority 0.22, 0.21, 0.17, 0.13, 0.12; Mo, majority 0.88, 0.40, 0.39 × 2, 0.36 and minority 0.39 × 2, 0.31, 0.30, 0.26.", "The electrons with a U may settle in several states, and this is the lowest that a search found in this cell. The orbitals with a U have less symmetry than the starting structure, and the atoms were free to follow.", "It has no gap, as the valence and conduction bands overlap, by at least 0.44 eV.", "The crystal comes out as a metal with its U, which suits insulators: a U favours moments, and an order of charges or orbitals that would open a gap can be missed."]}, "run_times": {"relaxation_and_ground_state": ["r²SCAN+U single point, 7 runs (10 atoms, spin-polarised): from 13 s (75 k-points) to 65 s (6×6×6 k-mesh, light settings) on 4 vCPUs, summing to 2.8 min.", "r²SCAN+U single point, 2 runs (20 atoms, 108 k-points, spin-polarised, light settings): 24 s to 1.7 min each on 16 vCPUs (AMD EPYC).", "r²SCAN+U search for the lowest filling of the orbitals, 7 runs (spin-polarised, light settings): from 20 s (20 atoms, 16 k-points) to 3.8 min (10 atoms, 3×3×3 k-mesh) on 4 vCPUs, summing to 9.9 min.", "r²SCAN+U single point, 26 runs: from 6 s (10 atoms, 75 k-points, spin-polarised) to 54 s (10 atoms, 700 k-points, spin-polarised) on 4 vCPUs, summing to 8.4 min.", "r²SCAN+U single point, 23 runs (spin-polarised): from 10 s (20 atoms, 108 k-points, light settings) to 3.6 min (40 atoms, 72 k-points, light settings) on 16 vCPUs, summing to 15 min.", "r²SCAN+U relaxation, 7 runs (10 atoms): from 9 s (72 k-points, 7 steps) to 3.4 min (7×7×7 k-mesh, spin-polarised, 12 steps) on 4 vCPUs, summing to 6.7 min.", "r²SCAN+U relaxation, 15 runs (spin-polarised): from 8 s (10 atoms, 4×4×4 k-mesh, 6 steps) to 7.4 min (40 atoms, 96 k-points, 24 steps) on 16 vCPUs, summing to 23 min.", "r²SCAN+U relaxation (10 atoms, 9×9×9 k-mesh, spin-polarised, 4 steps): 5 s on one H100 GPU.", "r²SCAN+U single point with band energies, 4 runs (10 atoms, 9×9×9 k-mesh, spin-polarised): from 17 s (bands at 15 k-points) to 29 s (bands at 476 k-points) on 16 vCPUs (AMD EPYC), summing to 92 s.", "Together these used 13 vCPU-hours and 5 s of an H100."]}}